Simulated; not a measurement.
{"formula": "Ta9NbSeS3", "space_group": "P4mm", "property": "relaxed structure and formation energy", "method": {"name": "r²SCAN+rVV10", "program": "dft", "known_error": "On layered crystals in our tests, it missed measured formation enthalpies by 0.08 eV per atom and volumes by 1.9% on average. Its competing phases and elements may have used any of our builds. Put on one zero, their energies agreed within 0.13 meV per atom in nine of ten, but about one magnetic run in fifty ended in another state."}, "notes": ["A learned potential took the relaxation's first steps, and DFT finished it. No distortion of lower symmetry was looked for, except any that an order of spins or orbitals brings, so the crystal may be unstable against one.", "The values with spin–orbit coupling rest on a further run, with no atom moved. All the others leave it out.", "The hull is built from a list of measured and predicted phases of these elements, in the same method. Most of those were relaxed by a learned potential and then loosely by DFT, which in a few left the potential's cell as it was.", "In our tests the cohesive energies of 22 transition metals missed by 0.4 eV per atom on average, and a compound carries its elements' errors in proportion.", "The states at the Fermi level are averaged over about 0.1 eV.", "A label such as Ta1 counts that element's sites, in the structure's order.", "The formation energy is relative to bcc Ta, bcc Nb, trigonal Se and orthorhombic S₈.", "Our list of phases has no other structure of this formula, so none was compared."], "structure": {"cell": {"a": 3.312, "c": 22.214}, "sites": [["Ta", "1a", 0, 0, 0], ["Ta", "1a", 0, 0, 0.1451], ["Ta", "1a", 0, 0, 0.4105], ["Ta", "1a", 0, 0, 0.5612], ["Ta", "1a", 0, 0, 0.7085], ["Ta", "1b", 0.5, 0.5, 0.0722], ["Ta", "1b", 0.5, 0.5, 0.4886], ["Ta", "1b", 0.5, 0.5, 0.6338], ["Ta", "1b", 0.5, 0.5, 0.9232], ["Nb", "1b", 0.5, 0.5, 0.2246], ["Se", "1b", 0.5, 0.5, 0.764], ["S", "1a", 0, 0, 0.2659], ["S", "1a", 0, 0, 0.8793], ["S", "1b", 0.5, 0.5, 0.3673]], "relaxed_in": "r²SCAN+rVV10", "before_relaxation": {"source": "a calculated one, made by putting other elements into a structure from the Materials Project or the Crystallography Open Database and relaxing it with the learned potential PET-OMat", "space_group": "P4mm", "cell": {"a": 3.344, "c": 23.055}, "sites": [["Ta", "1a", 0, 0, 0], ["Ta", "1a", 0, 0, 0.138], ["Ta", "1a", 0, 0, 0.422], ["Ta", "1a", 0, 0, 0.5652], ["Ta", "1a", 0, 0, 0.7065], ["Ta", "1b", 0.5, 0.5, 0.069], ["Ta", "1b", 0.5, 0.5, 0.4959], ["Ta", "1b", 0.5, 0.5, 0.6344], ["Ta", "1b", 0.5, 0.5, 0.9255], ["Nb", "1b", 0.5, 0.5, 0.2132], ["Se", "1b", 0.5, 0.5, 0.7609], ["S", "1a", 0, 0, 0.2547], ["S", "1a", 0, 0, 0.8842], ["S", "1b", 0.5, 0.5, 0.3798]]}}, "values": {"formation_energy_eV_per_atom": -0.589, "energy_above_hull_meV_per_atom": 29, "cohesive_energy_eV_per_atom": 7.29, "band_gap_eV": 0.0, "states_at_fermi_level_per_eV_per_atom": 0.48, "unenhanced_sommerfeld_coefficient_mJ_per_K2_per_mol_of_atoms": 1.13, "density_g_per_cm3": 12.92, "volume_Å3_per_atom": 17.41, "magnetic_order": "none", "formation_energy_with_spin_orbit_eV_per_atom": -0.593, "band_gap_with_spin_orbit_eV": 0.0, "states_at_fermi_level_with_spin_orbit_per_eV_per_atom": 0.46, "dimensions_of_bonding": 2, "is_polar": true, "nearest_neighbours_Å": {"Nb–S": 2.52, "Ta–S": 2.53, "Ta–Se": 2.65, "Ta–Ta": 2.84}, "neighbours": {"Ta1 and Ta7": "1 S at 2.68 to 2.69 Å and 13 Ta at 2.84 to 3.31 Å", "Ta2": "1 S at 2.68 Å, 9 Ta (4 at 2.85, 1 at 3.22 and 4 at 3.31 Å) and 4 Nb at 2.93 Å", "Ta3": "5 S (4 at 2.53 and 1 at 3.21 Å) and 9 Ta (4 at 2.92, 4 at 3.31 and 1 at 3.35 Å)", "Ta4": "14 Ta (8 at 2.84 and 6 at 3.27 to 3.35 Å)", "Ta5": "4 Se at 2.65 Å and 9 Ta (4 at 2.87, 1 at 3.27 and 4 at 3.31 Å)", "Ta6": "13 Ta (4 at 2.84, 4 at 2.85 and 5 at 3.31 Å) and 1 Nb at 3.39 Å", "Ta8": "13 Ta (8 at 2.84 to 2.87 and 5 at 3.23 to 3.31 Å) and 1 Se at 2.89 Å", "Ta9": "4 S at 2.54 Å and 9 Ta (4 at 2.90 and 5 at 3.31 Å)", "Nb": "5 S (4 at 2.52 and 1 at 3.17 Å), 5 Ta (4 at 2.93 and 1 at 3.39 Å) and 4 Nb at 3.31 Å", "Se": "5 Ta (4 at 2.65 and 1 at 2.89 Å)", "S1": "4 Nb at 2.52 Å and 2 Ta at 2.68 and 3.21 Å", "S2": "5 Ta (4 at 2.54 and 1 at 2.68 Å)", "S3": "5 Ta (4 at 2.53 and 1 at 2.69 Å) and 1 Nb at 3.17 Å"}, "lowest_mixture_of_other_formulas": [{"formula": "Ta6S", "space_group": "P-1", "share_of_atoms": 0.556, "formation_energy_eV_per_atom": -0.333, "structure_is_from": "the Materials Project"}, {"formula": "Ta3S2", "space_group": "Aem2", "share_of_atoms": 0.278, "formation_energy_eV_per_atom": -0.89, "structure_is_from": "the Materials Project"}, {"formula": "Nb3Se3S", "space_group": "P6_3/m", "share_of_atoms": 0.167, "formation_energy_eV_per_atom": -1.116, "structure_is_by_analogy": true}], "energy_above_that_mixture_meV_per_atom": 29}, "notes_on_the_results": {"notes": ["Through their 0 to 4 Se and 0 to 5 S, Ta1 to Ta3, Ta5 and Ta7 to Ta9 each share edges with 0 to 4 Ta and 0 to 4 Nb, and corners with 1 to 9 Ta (Ta–S/Se–Ta 62 to 180°) and 0 to 4 Nb. Through its 5 S, Nb shares edges with 4 Ta and 4 Nb, and corners with 5 Ta and 4 Nb (Nb–S–Nb 137°).", "The strongest bonds, judged by their lengths, form layers, and the shortest contact between those is Se–S at 3.47 Å.", "No lower state came from starting with parallel spins."]}, "run_times": {"relaxation_and_ground_state": ["The learned potential PET-MAD, first guess at the structure, which DFT may not use (14 atoms): 16 s on 4 vCPUs (AMD EPYC).", "r²SCAN+rVV10 single point, 4 runs (14 atoms): from 17 s (128 k-points, light settings) to 27 s (128 k-points, spin-polarised, light settings) on 4 vCPUs (AMD EPYC), summing to 90 s.", "r²SCAN+rVV10 relaxation, 2 runs (14 atoms): 29 s (484 k-points, 5 steps) and 33 s (144 k-points, 11 steps) on 16 vCPUs (AMD EPYC).", "r²SCAN+rVV10 single point with band energies (14 atoms, 196 k-points, bands at 100 k-points): 18 s on 16 vCPUs (AMD EPYC).", "r²SCAN+rVV10 single point with density of states (14 atoms, 98 k-points, 784-point k-mesh for the density of states): 17 s on 16 vCPUs (AMD EPYC).", "r²SCAN+rVV10+SOC single point with density of states (14 atoms, 98 k-points, 784-point k-mesh for the density of states): 52 s on 16 vCPUs (AMD EPYC).", "Together these used 47 vCPU-minutes."]}}